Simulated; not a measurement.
{"step": "TaHI4* + H* → TaI4* + H2*", "face": "Al₃Ta(110)", "about": "Part of a network of reactions for the thermal atomic layer deposition of Al3Ta on itself. The slab was cut from the crystal at rev-vdW-DF2's lattice (a = 3.846, c = 8.550 Å), and is 8.1 Å thick, with its lowest 57% of atoms held and Al outermost. In rev-vdW-DF2 it had the lowest surface energy of 23 endings of 9 low-index faces that aren't polar, each in its smallest cell, at chemical potentials midway between those of the film's equilibria with its two neighbouring solids. In rev-vdW-DF2's tests of this slab with Cl, CO and an adatom, a finer k-mesh than the energies' moved an energy of adsorption by up to 0.01 eV (0.7%), a wider cell (where the site was the same) by 0.01 eV (0.6%), and more held layers by 0.04 eV (2.3%), where the percentages are of those energies' mean size.", "method": "Plane-wave PAW DFT in our DFT code. rev-vdW-DF2 made the structures and vibrations, from starts that learned potentials proposed, and r²SCAN+rVV10, optB88-vdW and RPBE are single points on those structures. optB88-vdW is close kin to rev-vdW-DF2, so their agreement shows little, and RPBE has no dispersion, so it binds large fragments too weakly. A star marks what is adsorbed. Each fragment is alone in its cell on a clean face, where a film that grows is crowded and rough. Energies are electronic, with no zero-point energy unless they say so. The slab is Al66Ta18, with its lowest 48 atoms held, in a cell of 1.40 nm² by 25 Å, with a dipole correction. Its k-mesh is 2×2 shifted for structures and 3×3 for energies, which are extrapolated from a Gaussian smearing of 0.2 eV. Each energy had a search for lower electronic states. rev-vdW-DF2's also tested for a magnet, and the other methods have spin only where it found one. Wavenumbers are with the slab held still, so by the reduced mass the stretch of a bond to one of its atoms is too low, by up to about half where that atom is much the lighter. Reactants and products are each at their lowest found, and apart, from runs that aren't among those timed here. For a metal complex that any cycle doses, a whole silane, H2, O2, O3 and N2O, that is only among the forms in which it lands from the gas. Atoms count as bonded within 1.22 times the sum of their covalent radii plus 0.1 Å, and hollows of different stacking aren't told apart.", "search": "The learned potential PET-MAD began 18 scans and 40 guesses with the bonds half made, and refined the lowest, which it also tried at 24 other places. Another learned potential climbed from 32 copies of the lowest tops. DFT tried 2 of the lowest paths, and a lower one may exist. Moves between sites and conformers are taken to be faster than the step. One calculator jumped between all these structures, which is the likely cause of any warning on its trajectory's energy.", "known_errors": ["Against 15 barriers of small molecules on Ru, Rh, Ir and NiAl, derived from measurements (three are those of functionals that match molecular beams, one of them RPBE), the mean absolute error was 0.41 eV (46% of the mean size) in rev-vdW-DF2, 0.50 (55%) in r²SCAN+rVV10, 0.35 (39%) in optB88-vdW and 0.16 (18%) in RPBE. On average rev-vdW-DF2 put the 7 from the gas 0.56 eV (77%) too low, the 5 splittings on the surface 0.29 eV (31%) too low and the 3 recombinations 0.28 eV (22%) too high. In rev-vdW-DF2, 29 differences between them of over 0.2 eV (0.87 on average) were 58% off, and 86% had the right sign. So rev-vdW-DF2 missed our pass mark (0.2 eV and 25%, with differences under 50% off and 85% right in sign). RPBE met it. Trends between faces are barely tested. No measured case had a halogen, a precursor or a large ligand, or was on Mo or a silicide.", "In all 26 whole reactions that were checked against tabulated enthalpies (of metal halides, carbonyls and RuO₄), all four methods put the way from the gaseous precursor to the film too far uphill, by a mean 1.6 to 1.9 eV a molecule (47% to 57% of the mean size). Their spread doesn't show this error, and how it's shared among the steps is unknown.", "A random 162 steps were searched again on PET-MAD alone, about three times as hard and from another seed. In rev-vdW-DF2 its top was over 0.1 eV lower (about 14% of a typical barrier) in 24, and that much higher in 11. Only 10 of the lower ones were converged saddles that lead to the products, and those were at most 0.5 eV lower.", "As a test of the program alone, VASP made r²SCAN+rVV10 single points on the same structures for 1099 steps of smaller fragments without spin. Its barriers differed from our DFT code's by a mean 0.004 eV (0.6% of their mean size), and by at most 0.03."], "outcome": "The top is a saddle that was converged on DFT's forces, with a negative curvature along its mode. DFT relaxations from its two sides gave the structures before and after it. Those could stop at 0.05 eV/Å, so either may be a shelf and no true minimum.", "top_above_the_reactants_eV": {"rev-vdW-DF2": 1.13, "r²SCAN+rVV10": 1.28, "optB88-vdW": 1.18, "RPBE": 1.17, "range": "0.15 eV, 13% of their mean size (0.15 eV without RPBE)"}, "reaction_energy_eV": {"rev-vdW-DF2": 0.0, "r²SCAN+rVV10": 0.06, "optB88-vdW": 0.01, "RPBE": -0.14, "range": "0.20 eV, of values near zero (0.06 eV without RPBE)", "signs": "differ, but only by RPBE's"}, "rates": {"about": "By transition-state theory, at kT/h over the highest in free energy of the top and the two sides, with no tunnelling, diffusion or count of equivalent paths. Where two fragments meet, a constant is per site, and is to be multiplied by both coverages. The adsorbate's atoms vibrate harmonically on a rigid slab, with imaginary modes and those under 50 cm⁻¹ raised to that, which understates the entropy of what is loosely bound.", "°C": [200, 300, 400], "forward": {"rev-vdW-DF2_zero_point_change_to_the_top_eV": -0.07, "rev-vdW-DF2_prefactor_over_the_top_at_300_°C_per_s": "8.0e+12", "log10_rate_constant_per_s": {"rev-vdW-DF2": [1.5, 3.6, 5.0], "r²SCAN+rVV10": [0.0, 2.3, 3.9], "optB88-vdW": [1.0, 3.1, 4.6], "RPBE": [1.1, 3.2, 4.7], "range": [1.5, 1.3, 1.1], "range_without_RPBE": [1.5, 1.3, 1.1]}}, "backward": {"rev-vdW-DF2_zero_point_change_to_the_top_eV": -0.01, "rev-vdW-DF2_prefactor_over_the_top_at_300_°C_per_s": "1.7e+10", "log10_rate_constant_per_s": {"rev-vdW-DF2": [-1.5, 0.4, 1.7], "r²SCAN+rVV10": [-2.5, -0.4, 1.1], "optB88-vdW": [-1.9, 0.1, 1.5], "RPBE": [-3.4, -1.2, 0.4], "range": [1.9, 1.6, 1.3], "range_without_RPBE": [1.0, 0.8, 0.6]}}}, "in_rev-vdW-DF2": {"apart": {"TaHI4*": "Ta to 3 Al and 1 Ta; H to 1 Ta; I to 1 Al (×4)", "H*": "H to 2 Al", "TaI4*": "Ta to 4 Al and 1 Ta; I to 2 Al (×2); I to 1 Al (×2)", "H2*": "no bond to the slab"}, "along_the_path": {"before": {"eV_against_the_top_on_the_structures_mesh": -0.98, "parting_Ta1–H2_Å": 1.81, "forming_H2–H7_Å": 2.23, "bonded": "Ta to 4 Al and 1 Ta; H to 1 Al (×2); I to 2 Al (×2); I to 1 Al (×2)"}, "top": {"eV_against_the_top_on_the_structures_mesh": 0.0, "parting_Ta1–H2_Å": 2.48, "forming_H2–H7_Å": 1.05, "bonded": "Ta to 5 Al and 1 Ta; H to 2 Al; I to 2 Al; I to 1 Al (×3); H to 1 Al"}, "after": {"eV_against_the_top_on_the_structures_mesh": -1.12, "parting_Ta1–H2_Å": 6.33, "forming_H2–H7_Å": 0.75, "bonded": "Ta to 4 Al and 1 Ta; I to 2 Al; I to 1 Al (×3)"}}, "at_the_top": {"bonds_to_the_slab_Å": {"Ta1–Ta(s)": [2.69], "Ta1–Al(s)": [2.73, 2.83, 2.95, 3.23, 3.24], "H2–Al(s)": [2.01, 2.02], "I3–Al(s)": [2.89, 3.21], "I4–Al(s)": [2.79], "I5–Al(s)": [2.76], "I6–Al(s)": [2.74], "H7–Al(s)": [1.71]}, "own_bonds_Å": {"Ta1–I3": 2.98, "Ta1–I4": 2.96, "Ta1–I5": 3.15, "Ta1–I6": 3.1}, "bader_charge_e": -2.5, "bader_charges_e": {"Ta1": 0.53, "H2": -0.29, "I3": -0.53, "I4": -0.57, "I5": -0.58, "I6": -0.61, "H7": -0.45}, "work_function_eV": {"clean": 4.01, "with_it": 4.76}, "d_band_centre_of_the_bonded_atoms_when_clean_eV": 0.47, "largest_move_of_a_slab_atom_Å": 0.62, "wavenumbers_cm-1": "1075i 26 33 35 46 60 72 76 82 84 86 94 98 115 126 139 552 707 849 1026 1491", "structure_Å": "Ta1 0.00 0.00 1.35; H2 2.22 1.10 1.21; I3 2.44 -1.21 2.57; I4 -2.56 0.87 2.54; I5 0.76 2.43 3.20; I6 -1.13 -2.53 2.73; H7 3.10 1.47 1.64; Ta(s) -0.56 -0.22 -1.28; Al(s) 2.16 -0.05 -1.05; Al(s) 0.83 -2.38 0.05; Al(s) -1.81 1.95 0.07; Al(s) -1.95 -2.28 0.13; Al(s) 0.90 2.41 0.44; Al(s) 3.63 2.01 0.10; Al(s) 3.57 -2.22 0.10"}}, "run_times": ["a search for a fragment's poses with the learned potential PET-MAD (90 atoms): 503 s on 16 vCPUs (AMD EPYC).", "a search for a step's saddles with the learned potential PET-MAD (91 atoms): 1,638 s on 16 vCPUs (AMD EPYC).", "rev-vdW-DF2 search for a saddle and its ends in our DFT code, with the learned potential PET-MAD choosing the steps (91 atoms): 911 s on 16 vCPUs (AMD EPYC).", "rev-vdW-DF2 relaxation of a slab in our DFT code (84 atoms): 35 s on 16 vCPUs (AMD EPYC).", "rev-vdW-DF2 single point on a slab in our DFT code, with a search for lower electronic states, 3 runs (84 to 91 atoms): 18 to 240 s each on 16 vCPUs (AMD EPYC).", "r²SCAN+rVV10 single point on a slab in our DFT code, with a search for lower electronic states, 2 runs (84 to 91 atoms): 126 to 150 s each on 16 vCPUs (AMD EPYC).", "optB88-vdW single point on a slab in our DFT code, with a search for lower electronic states, 2 runs (84 to 91 atoms): 29 to 261 s each on 16 vCPUs (AMD EPYC, Intel Xeon).", "RPBE single point on a slab in our DFT code, with a search for lower electronic states, 2 runs (84 to 91 atoms): 28 to 42 s each on 16 vCPUs (AMD EPYC).", "searches for saddles and their ends with a learned potential, and not DFT (91 atoms): 20 s on one shared H100.", "rev-vdW-DF2 force constants of an adsorbate by finite differences in our DFT code, 2 runs (91 atoms): 338 to 394 s each on 16 vCPUs (AMD EPYC, Intel Xeon)."]}